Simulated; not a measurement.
{"series": "Monolayers with B as an interstitial", "what_changes": "the host", "about": "These values are gathered from the members' own records, and the series may have further members that aren't given here. A pair of members is compared in the methods that have both. The methods disagree on it if two put it in opposite orders, each by more than any stated margin, and it's otherwise too close to tell if one is within that margin. Signs are counted likewise. A percentage is null where the mean size is within the margin. Agreement between methods doesn't show that they're right.", "quantities": [{"quantity": "the neutral defect's formation energy, with every element from its own phase, in eV", "methods_and_checks": ["Plane-wave DFT, of single defects or pairs in free-standing monolayers, in cells of 72 to 252 sites at Γ, with no spin–orbit coupling. Each charge's lowest shape and spin was searched for, and charged cells are corrected to a lone defect. HSE06, r²SCAN+rVV10 and rev-vdW-DF2 are relaxed on their own lattices. The screened hybrid, whose exact exchange follows the sheet's screening, is a single point on HSE06's structure. X_Y is X on a site of Y, v a vacancy, ad an adatom and i an interstitial. The levels missed their lab check, by about 15% of the gap against 12 that were measured on substrates, and ordered those no better than chance. HSE06's type of doping was right in 24 of 26 cases. No formation energy was checked against a measurement."], "members": [{"member": "B_i in MoS₂", "note": "At the charge 0 the same atoms were 0.7 eV lower as another defect, in HSE06, which isn't counted.", "HSE06": 3.66, "r²SCAN+rVV10": 3.63, "rev-vdW-DF2": 3.59}, {"member": "B_i in WS₂", "note": "At the charge 0 the same atoms were 1.2 eV lower as another defect, in HSE06, which isn't counted.", "HSE06": 4.28, "r²SCAN+rVV10": 4.25, "rev-vdW-DF2": 4.15}, {"member": "B_i in WSe₂", "note": "At the charge 0 the same atoms were 0.1 eV lower as another defect, in HSE06, which isn't counted.", "HSE06": 3.0, "r²SCAN+rVV10": 3.02, "rev-vdW-DF2": 2.91}, {"member": "B_i in MoSe₂", "HSE06": 2.66, "r²SCAN+rVV10": 2.79, "rev-vdW-DF2": 2.72}, {"member": "B_i in MoTe₂", "HSE06": 1.28, "r²SCAN+rVV10": 1.43, "rev-vdW-DF2": 1.41}, {"member": "B_i in InSe", "note": "At the charge 0 the same atoms were 0.6 eV lower as another defect, in HSE06, which isn't counted.", "HSE06": 3.86, "r²SCAN+rVV10": 3.8, "rev-vdW-DF2": 3.68}, {"member": "B_i in HfS₂", "note": "The defect overlaps its images, so this value depends on the cell's size. In r²SCAN+rVV10 it moves by +0.15 eV from Γ to the zone's boundary. In r²SCAN+rVV10 and rev-vdW-DF2 a carrier spreads over the cell, unlike in HSE06.", "HSE06": 3.31, "r²SCAN+rVV10": 3.23, "rev-vdW-DF2": 2.81}, {"member": "B_i in ZrS₂", "note": "The defect overlaps its images, so this value depends on the cell's size. In r²SCAN+rVV10 it moves by +0.13 eV from Γ to the zone's boundary. In r²SCAN+rVV10 and rev-vdW-DF2 a carrier spreads over the cell, unlike in HSE06.", "HSE06": 2.68, "r²SCAN+rVV10": 2.61, "rev-vdW-DF2": 2.25}, {"member": "B_i in HfSe₂", "note": "The defect overlaps its images, so this value depends on the cell's size. In r²SCAN+rVV10 it moves by +0.18 eV from Γ to the zone's boundary. In rev-vdW-DF2 a carrier spreads over the cell, unlike in HSE06.", "HSE06": 3.09, "r²SCAN+rVV10": 3.04, "rev-vdW-DF2": 2.6}, {"member": "B_i in ZrSe₂", "note": "The defect overlaps its images, so this value depends on the cell's size. In r²SCAN+rVV10 it moves by +0.17 eV from Γ to the zone's boundary. In r²SCAN+rVV10 and rev-vdW-DF2 a carrier spreads over the cell, unlike in HSE06.", "HSE06": 2.55, "r²SCAN+rVV10": 2.49, "rev-vdW-DF2": 2.0}, {"member": "B_i in PtSe₂", "HSE06": 1.34, "r²SCAN+rVV10": 1.24, "rev-vdW-DF2": 1.24}, {"member": "B_i in PtS₂", "HSE06": 0.84, "r²SCAN+rVV10": 0.74, "rev-vdW-DF2": 0.75}, {"member": "B_i in SnS₂", "note": "The defect overlaps its images, so this value depends on the cell's size. In r²SCAN+rVV10 it moves by +0.16 eV from Γ to the zone's boundary. In r²SCAN+rVV10 and rev-vdW-DF2 a carrier spreads over the cell, unlike in HSE06.", "HSE06": 1.25, "r²SCAN+rVV10": 1.13, "rev-vdW-DF2": 0.62}, {"member": "B_i in SnSe₂", "note": "A carrier spreads over the cell, so this value depends on the cell's size. In r²SCAN+rVV10 it moves by +0.20 eV from Γ to the zone's boundary.", "HSE06": 0.74, "r²SCAN+rVV10": 0.7, "rev-vdW-DF2": 0.3}, {"member": "B_i in GaSe", "note": "At the charge 0, r²SCAN+rVV10 has another shape or spin than HSE06, and rev-vdW-DF2 starts from that. At the charge 0 the same atoms were 0.5 eV lower as another defect, in HSE06, which isn't counted.", "HSE06": 3.72, "r²SCAN+rVV10": 3.68, "rev-vdW-DF2": 3.54}, {"member": "B_i in GaS", "note": "At the charge 0 the same atoms were 0.7 eV lower as another defect, in HSE06, which isn't counted.", "HSE06": 3.76, "r²SCAN+rVV10": 3.73, "rev-vdW-DF2": 3.58}], "agreement": {"margin": 0.1, "all methods": {"on_each_member's_sign": {"agree": 16, "disagree": 0}, "on_each_pair's_order": {"agree": 105, "disagree": 2, "too_close_to_tell": 13}}, "r²SCAN+rVV10 against HSE06": {"on_each_member's_sign": {"agree": 16, "disagree": 0}, "on_each_pair's_order": {"agree": 110, "disagree": 0, "too_close_to_tell": 10}, "mean_difference": -0.0319, "mean_absolute_difference_as_percent_of_the_mean_size": 2.6, "mean_absolute_difference_in_changes_between_members_as_percent_of_their_mean_size": 5.7}, "rev-vdW-DF2 against HSE06": {"on_each_member's_sign": {"agree": 16, "disagree": 0}, "on_each_pair's_order": {"agree": 105, "disagree": 2, "too_close_to_tell": 13}, "mean_difference": -0.242, "mean_absolute_difference_as_percent_of_the_mean_size": 10.1, "mean_absolute_difference_in_changes_between_members_as_percent_of_their_mean_size": 19.5}}}, {"quantity": "the (+1/0) level, in eV above the middle of each method's own gap", "methods_and_checks": ["Plane-wave DFT, of single defects or pairs in free-standing monolayers, in cells of 72 to 252 sites at Γ, with no spin–orbit coupling. Each charge's lowest shape and spin was searched for, and charged cells are corrected to a lone defect. HSE06, r²SCAN+rVV10 and rev-vdW-DF2 are relaxed on their own lattices. The screened hybrid, whose exact exchange follows the sheet's screening, is a single point on HSE06's structure. X_Y is X on a site of Y, v a vacancy, ad an adatom and i an interstitial. The levels missed their lab check, by about 15% of the gap against 12 that were measured on substrates, and ordered those no better than chance. HSE06's type of doping was right in 24 of 26 cases. No formation energy was checked against a measurement."], "members": [{"member": "B_i in MoS₂", "note": "HSE06's gap is 2.22 eV. At the charge +1, r²SCAN+rVV10 has another shape or spin than HSE06, and rev-vdW-DF2 starts from that. At the charge 0 the same atoms were 0.7 eV lower as another defect, in HSE06, which isn't counted.", "HSE06": 0.07, "screened hybrid": 0.09, "r²SCAN+rVV10": 0.07, "rev-vdW-DF2": 0.13}, {"member": "B_i in WS₂", "note": "HSE06's gap is 2.36 eV. At the charge 0 the same atoms were 1.2 eV lower as another defect, in HSE06, which isn't counted.", "HSE06": 0.06, "screened hybrid": 0.06, "r²SCAN+rVV10": 0.07}, {"member": "B_i in WSe₂", "note": "HSE06's gap is 2.08 eV. At the charge 0 the same atoms were 0.1 eV lower as another defect, in HSE06, which isn't counted.", "HSE06": -0.35, "screened hybrid": -0.34, "r²SCAN+rVV10": -0.32, "rev-vdW-DF2": -0.32}, {"member": "B_i in MoSe₂", "note": "HSE06's gap is 1.98 eV.", "HSE06": -0.29, "screened hybrid": -0.26, "r²SCAN+rVV10": -0.25, "rev-vdW-DF2": -0.23}, {"member": "B_i in MoTe₂", "note": "HSE06's gap is 1.57 eV.", "HSE06": -0.17, "screened hybrid": -0.12, "r²SCAN+rVV10": -0.12, "rev-vdW-DF2": -0.08}, {"member": "B_i in InSe", "note": "HSE06's gap is 2.27 eV. At the charge 0 the same atoms were 0.6 eV lower as another defect, in HSE06, which isn't counted.", "HSE06": 0.25, "screened hybrid": 0.13, "r²SCAN+rVV10": 0.07, "rev-vdW-DF2": 0.42}, {"member": "B_i in HfS₂", "note": "HSE06's gap is 2.18 eV. In r²SCAN+rVV10, rev-vdW-DF2 and r²SCAN+rVV10 with spin–orbit coupling a carrier spreads over the cell, unlike in HSE06. At the charge +1, r²SCAN+rVV10 has another shape or spin than HSE06, and rev-vdW-DF2 starts from that.", "HSE06": 0.75, "screened hybrid": 0.76, "r²SCAN+rVV10": 0.56, "rev-vdW-DF2": 0.37}, {"member": "B_i in ZrS₂", "note": "HSE06's gap is 2.05 eV. In r²SCAN+rVV10, rev-vdW-DF2 and r²SCAN+rVV10 with spin–orbit coupling a carrier spreads over the cell, unlike in HSE06.", "HSE06": 0.73, "screened hybrid": 0.72, "r²SCAN+rVV10": 0.53, "rev-vdW-DF2": 0.36}, {"member": "B_i in HfSe₂", "note": "HSE06's gap is 1.36 eV. In rev-vdW-DF2 a carrier spreads over the cell, unlike in HSE06. At the charge +1, r²SCAN+rVV10 has another shape or spin than HSE06, and rev-vdW-DF2 starts from that.", "HSE06": 0.37, "screened hybrid": 0.36, "r²SCAN+rVV10": 0.26, "rev-vdW-DF2": 0.17}, {"member": "B_i in ZrSe₂", "note": "HSE06's gap is 1.21 eV. In r²SCAN+rVV10, rev-vdW-DF2 and r²SCAN+rVV10 with spin–orbit coupling a carrier spreads over the cell, unlike in HSE06.", "HSE06": 0.38, "screened hybrid": 0.35, "r²SCAN+rVV10": 0.26, "rev-vdW-DF2": 0.08}, {"member": "B_i in PtSe₂", "note": "HSE06's gap is 1.98 eV.", "HSE06": -0.6, "screened hybrid": -0.54, "r²SCAN+rVV10": -0.53, "rev-vdW-DF2": -0.45}, {"member": "B_i in PtS₂", "note": "HSE06's gap is 2.69 eV.", "HSE06": -0.56, "screened hybrid": -0.55, "r²SCAN+rVV10": -0.52, "rev-vdW-DF2": -0.47}, {"member": "B_i in SnS₂", "note": "HSE06's gap is 2.52 eV. The defect overlaps its images, so this value depends on the cell's size. In r²SCAN+rVV10 it moves by +0.15 eV from Γ to the zone's boundary. In r²SCAN+rVV10, rev-vdW-DF2 and r²SCAN+rVV10 with spin–orbit coupling a carrier spreads over the cell, unlike in HSE06.", "HSE06": 0.77, "screened hybrid": 0.83, "r²SCAN+rVV10": 0.53, "rev-vdW-DF2": 0.31}, {"member": "B_i in SnSe₂", "note": "HSE06's gap is 1.52 eV. A carrier spreads over the cell, so this is a shallow, band-like level whose depth is mostly set by the cell's size, above all in the screened hybrid. In r²SCAN+rVV10 it moves by +0.18 eV from Γ to the zone's boundary.", "HSE06": 0.37, "screened hybrid": 0.4, "r²SCAN+rVV10": 0.2, "rev-vdW-DF2": 0.02}, {"member": "B_i in GaSe", "note": "HSE06's gap is 2.85 eV. At the charge 0, r²SCAN+rVV10 has another shape or spin than HSE06, and rev-vdW-DF2 starts from that. At the charge 0 the same atoms were 0.5 eV lower as another defect, in HSE06, which isn't counted.", "HSE06": 0.05, "screened hybrid": 0.0, "r²SCAN+rVV10": -0.16, "rev-vdW-DF2": 0.24}, {"member": "B_i in GaS", "note": "HSE06's gap is 3.24 eV. At the charge 0 the same atoms were 0.7 eV lower as another defect, in HSE06, which isn't counted.", "HSE06": -0.2, "screened hybrid": -0.31, "r²SCAN+rVV10": -0.39, "rev-vdW-DF2": -0.15}], "agreement": {"margin": 0.1, "all methods": {"on_each_member's_sign": {"agree": 9, "disagree": 1, "too_close_to_tell": 6}, "on_each_pair's_order": {"agree": 88, "disagree": 8, "too_close_to_tell": 24}}, "screened hybrid against HSE06": {"on_each_member's_sign": {"agree": 13, "disagree": 0, "too_close_to_tell": 3}, "on_each_pair's_order": {"agree": 104, "disagree": 0, "too_close_to_tell": 16}, "mean_difference": -0.00313, "mean_absolute_difference_as_percent_of_the_mean_size": 10.2, "mean_absolute_difference_in_changes_between_members_as_percent_of_their_mean_size": 11.2}, "r²SCAN+rVV10 against HSE06": {"on_each_member's_sign": {"agree": 12, "disagree": 0, "too_close_to_tell": 4}, "on_each_pair's_order": {"agree": 102, "disagree": 0, "too_close_to_tell": 18}, "mean_difference": -0.0856, "mean_absolute_difference_as_percent_of_the_mean_size": 31.0, "mean_absolute_difference_in_changes_between_members_as_percent_of_their_mean_size": 25.1}, "rev-vdW-DF2 against HSE06": {"on_each_member's_sign": {"agree": 10, "disagree": 0, "too_close_to_tell": 5}, "on_each_pair's_order": {"agree": 80, "disagree": 7, "too_close_to_tell": 18}, "mean_difference": -0.078, "mean_absolute_difference_as_percent_of_the_mean_size": 49.9, "mean_absolute_difference_in_changes_between_members_as_percent_of_their_mean_size": 48.8}}}, {"quantity": "the (0/-1) level, in eV above the middle of each method's own gap", "methods_and_checks": ["Plane-wave DFT, of single defects or pairs in free-standing monolayers, in cells of 72 to 252 sites at Γ, with no spin–orbit coupling. Each charge's lowest shape and spin was searched for, and charged cells are corrected to a lone defect. HSE06, r²SCAN+rVV10 and rev-vdW-DF2 are relaxed on their own lattices. The screened hybrid, whose exact exchange follows the sheet's screening, is a single point on HSE06's structure. X_Y is X on a site of Y, v a vacancy, ad an adatom and i an interstitial. The levels missed their lab check, by about 15% of the gap against 12 that were measured on substrates, and ordered those no better than chance. HSE06's type of doping was right in 24 of 26 cases. No formation energy was checked against a measurement."], "members": [{"member": "B_i in MoS₂", "note": "HSE06's gap is 2.22 eV. At the charge 0 the same atoms were 0.7 eV lower as another defect, in HSE06, which isn't counted.", "HSE06": 0.56, "screened hybrid": 0.82, "r²SCAN+rVV10": 0.73, "rev-vdW-DF2": 0.65}, {"member": "B_i in WS₂", "note": "HSE06's gap is 2.36 eV. At the charge 0 the same atoms were 1.2 eV lower as another defect, in HSE06, which isn't counted.", "HSE06": 0.46, "screened hybrid": 0.6, "r²SCAN+rVV10": 0.55, "rev-vdW-DF2": 0.46}, {"member": "B_i in WSe₂", "note": "HSE06's gap is 2.08 eV. At the charge 0 the same atoms were 0.1 eV lower as another defect, in HSE06, which isn't counted.", "HSE06": 0.22, "screened hybrid": 0.28, "r²SCAN+rVV10": 0.29, "rev-vdW-DF2": 0.24}, {"member": "B_i in MoSe₂", "note": "HSE06's gap is 1.98 eV.", "HSE06": 0.29, "screened hybrid": 0.36, "r²SCAN+rVV10": 0.37, "rev-vdW-DF2": 0.3}, {"member": "B_i in MoTe₂", "note": "HSE06's gap is 1.57 eV.", "HSE06": 0.27, "screened hybrid": 0.34, "r²SCAN+rVV10": 0.33, "rev-vdW-DF2": 0.29}, {"member": "B_i in InSe", "note": "HSE06's gap is 2.27 eV. At the charge 0 the same atoms were 0.6 eV lower as another defect, in HSE06, which isn't counted.", "HSE06": 0.61, "screened hybrid": 0.68, "r²SCAN+rVV10": 0.58, "rev-vdW-DF2": 0.53}, {"member": "B_i in HfS₂", "note": "HSE06's gap is 2.18 eV. In r²SCAN+rVV10, rev-vdW-DF2 and r²SCAN+rVV10 with spin–orbit coupling a carrier spreads over the cell, unlike in HSE06.", "HSE06": 0.98, "screened hybrid": 0.88, "r²SCAN+rVV10": 0.89, "rev-vdW-DF2": 0.83}, {"member": "B_i in ZrS₂", "note": "HSE06's gap is 2.05 eV. In r²SCAN+rVV10, rev-vdW-DF2 and r²SCAN+rVV10 with spin–orbit coupling a carrier spreads over the cell, unlike in HSE06.", "HSE06": 1.0, "screened hybrid": 0.88, "r²SCAN+rVV10": 0.96, "rev-vdW-DF2": 0.89}, {"member": "B_i in HfSe₂", "note": "HSE06's gap is 1.36 eV. In rev-vdW-DF2 a carrier spreads over the cell, unlike in HSE06.", "HSE06": 0.67, "screened hybrid": 0.59, "r²SCAN+rVV10": 0.6, "rev-vdW-DF2": 0.55}, {"member": "B_i in ZrSe₂", "note": "HSE06's gap is 1.21 eV. In r²SCAN+rVV10 and r²SCAN+rVV10 with spin–orbit coupling a carrier spreads over the cell, unlike in HSE06. At the charge -1, r²SCAN+rVV10 has another shape or spin than HSE06, and rev-vdW-DF2 starts from that. At the charge -1 the carrier is lower when spread over the cell in r²SCAN+rVV10, where a higher state that holds it is counted.", "HSE06": 0.64, "screened hybrid": 0.66, "r²SCAN+rVV10": 0.68}, {"member": "B_i in PtSe₂", "note": "HSE06's gap is 1.98 eV.", "HSE06": 0.48, "screened hybrid": 0.52, "r²SCAN+rVV10": 0.48, "rev-vdW-DF2": 0.46}, {"member": "B_i in PtS₂", "note": "HSE06's gap is 2.69 eV.", "HSE06": 0.72, "screened hybrid": 0.69, "r²SCAN+rVV10": 0.65, "rev-vdW-DF2": 0.59}, {"member": "B_i in SnS₂", "note": "HSE06's gap is 2.52 eV. The defect overlaps its images, so this value depends on the cell's size.", "HSE06": 1.33, "screened hybrid": 1.35}, {"member": "B_i in SnSe₂", "note": "No such level was found in or near the gap."}, {"member": "B_i in GaSe", "note": "HSE06's gap is 2.85 eV. At the charge 0, r²SCAN+rVV10 has another shape or spin than HSE06, and rev-vdW-DF2 starts from that. At the charge 0 the same atoms were 0.5 eV lower as another defect, in HSE06, which isn't counted.", "HSE06": 0.14, "screened hybrid": 0.13, "r²SCAN+rVV10": 0.11, "rev-vdW-DF2": 0.17}, {"member": "B_i in GaS", "note": "HSE06's gap is 3.24 eV. At the charge 0 the same atoms were 0.7 eV lower as another defect, in HSE06, which isn't counted. At the charge -1 the same atoms were 0.7 eV lower as another defect, in r²SCAN+rVV10's rough search, which isn't counted.", "HSE06": 0.41, "screened hybrid": 0.46, "r²SCAN+rVV10": 0.41, "rev-vdW-DF2": 0.28}], "agreement": {"margin": 0.1, "all methods": {"on_each_member's_sign": {"agree": 15, "disagree": 0}, "on_each_pair's_order": {"agree": 74, "disagree": 2, "too_close_to_tell": 29}}, "screened hybrid against HSE06": {"on_each_member's_sign": {"agree": 15, "disagree": 0}, "on_each_pair's_order": {"agree": 77, "disagree": 2, "too_close_to_tell": 26}, "mean_difference": 0.0307, "mean_absolute_difference_as_percent_of_the_mean_size": 13.0, "mean_absolute_difference_in_changes_between_members_as_percent_of_their_mean_size": 28.6}, "r²SCAN+rVV10 against HSE06": {"on_each_member's_sign": {"agree": 14, "disagree": 0}, "on_each_pair's_order": {"agree": 65, "disagree": 1, "too_close_to_tell": 25}, "mean_difference": 0.0129, "mean_absolute_difference_as_percent_of_the_mean_size": 11.3, "mean_absolute_difference_in_changes_between_members_as_percent_of_their_mean_size": 28.4}, "rev-vdW-DF2 against HSE06": {"on_each_member's_sign": {"agree": 13, "disagree": 0}, "on_each_pair's_order": {"agree": 55, "disagree": 0, "too_close_to_tell": 23}, "mean_difference": -0.0438, "mean_absolute_difference_as_percent_of_the_mean_size": 13.4, "mean_absolute_difference_in_changes_between_members_as_percent_of_their_mean_size": 28.9}}}]}